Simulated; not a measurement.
{"material": "PbFI on WSe₂", "family": "stacked monolayers of unlike semiconductors", "design": {"first": "WSe2", "second": "PbFI"}, "what": "The band offsets of one monolayer on another. The barrier for an electron is the second sheet's conduction edge less the first's, and for a hole the first's valence edge less the second's. Where a sheet's two faces are of different elements, the one named last faces the other sheet. A polar sheet's free structure may be given either way up. No sheet's stability was tested. Structures are Cartesian, in Å.", "method": "Each free sheet is relaxed in r²SCAN+rVV10 within its structure type, after a rough relaxation in PBEsol. Its band edges against the vacuum are HSE06's, with r²SCAN's shift by spin–orbit coupling. A slightly strained common cell, relaxed in r²SCAN+rVV10, adds the dipole that joining makes. It stands for a twisted or incommensurate stack, on which the spacing and binding depend. The sheets' mixing of states and screening of each other are left out, as are excitons, and an alloy is one ordered cell. All is in VASP, without spin polarisation.", "check_against_measurements": {"summary": "No barrier for electrons was scored against a measurement in this family. Five between dichalcogenides of Mo, W or Pt were missed by 0.07 eV on average (Baranowski 2017, Li 2021, Catanzaro 2023, Zhao 2024, Zhang 2025). The one that was found for another sheet, from MoS₂ into BN, is converted from two measurements for holes that disagree (Xing 2020, Huberich 2026), and the calculation is 1.3 eV under their mean. The barrier for holes failed its check, mostly through doubtful measurements that it missed by up to 2.8 eV, as from WSe₂ into SnS₂ (Zribi 2019). It was 0.4 to 0.5 eV too small into BN from three dichalcogenides (Ulstrup 2019, Sushko 2020, Magorrian 2022), and 0.4 too large from MoSe₂ into PbI₂ (Xiao 2020). From WS₂ into GaS it is 0.97 eV, against 0.58 for stoichiometric GaS and 0.92 for a sulphur-poor film (Lu 2021). The least change below is a guess from those misses. No binding energy was checked.", "properties": {"barrier for electrons": {"bar": "unchecked", "least_change_taken_as_resolved": "0.6 eV"}}, "failed": {"barrier for holes": "an error in a change of 1.12 eV, against a bar of 0.35 and 1.07 for predicting no change, mostly through three doubtful measurements among nine"}}, "first": {"name": "WSe2", "formula": "WSe2", "structure_type": "trigonal prisms, like MoS₂", "edges_against_the_facing_vacuum_eV": {"r2SCAN": {"valence": -5.308, "conduction": -3.622}, "HSE06": {"valence": -5.493, "conduction": -3.472}, "HSE06_with_spin_orbit_shift": {"valence": -5.248, "conduction": -3.527}}, "edges_in_this_cell's_zone": ["K", "K"], "gap_eV": 1.72, "least_direct_gap_eV": 1.72, "vacuum_rise_from_far_to_facing_side_eV": -0.0, "before_relaxing": {"symbols": ["Se", "W", "Se"], "cell": [[3.3667, 0.0, 0.0], [-1.68335, 2.915648, 0.0], [0.0, 0.0, 17.362545]], "positions": [[-0.0, 1.943765, 7.0], [0.0, 0.0, 8.681272], [-0.0, 1.943765, 10.362545]]}, "relaxed": {"symbols": ["Se", "W", "Se"], "cell": [[3.304491, 0.0, 0.0], [-1.652245, 2.861773, 0.0], [0.0, 0.0, 17.333978]], "positions": [[-0.0, 1.907849, 7.0], [-0.0, 0.0, 8.666989], [-0.0, 1.907849, 10.333978]]}}, "second": {"name": "PbFI", "formula": "PbIF", "structure_type": "square, like PbFCl", "edges_against_the_facing_vacuum_eV": {"r2SCAN": {"valence": -6.856, "conduction": -4.096}, "HSE06": {"valence": -7.173, "conduction": -3.957}, "HSE06_with_spin_orbit_shift": {"valence": -6.892, "conduction": -4.119}}, "edges_in_this_cell's_zone": ["0.31 Å⁻¹ from Γ", "Γ"], "gap_eV": 2.774, "least_direct_gap_eV": 3.157, "vacuum_rise_from_far_to_facing_side_eV": 0.0, "before_relaxing": {"symbols": ["I", "Pb", "F", "F", "Pb", "I"], "cell": [[3.944, 0.0, 0.0], [0.0, 3.944, 0.0], [0.0, 0.0, 20.2392]], "positions": [[0.0, 1.972, 7.0], [1.972, 0.0, 8.89], [0.0, 0.0, 10.1196], [1.972, 1.972, 10.1196], [0.0, 1.972, 11.3492], [1.972, 0.0, 13.2392]]}, "relaxed": {"symbols": ["I", "Pb", "F", "F", "Pb", "I"], "cell": [[4.173174, 0.0, 0.0], [0.0, 4.173174, 0.0], [0.0, 0.0, 20.123695]], "positions": [[0.0, 2.086587, 7.0], [2.086587, 0.0, 8.608933], [0.0, 0.0, 10.061847], [2.086587, 2.086587, 10.061847], [0.0, 2.086587, 11.514761], [2.086587, 0.0, 13.123695]]}}, "alignment": "type II, with electrons in PbFI and holes in WSe₂, 1.05 eV apart", "barriers_from_first_into_second_eV": {"electron": -0.666, "hole": 1.719}, "stack": {"principal_strains": [[0.0052, -0.0138], [0.0144, -0.0051]], "spacing_A": 3.689, "rigid_binding_meV_per_A2": 12.84, "rise_of_second_sheet_by_the_dipole_eV": -0.074, "before_relaxing": {"symbols": ["Se", "W", "Se", "Se", "W", "Se", "Se", "W", "Se", "Se", "W", "Se", "Se", "W", "Se", "Se", "W", "Se", "Se", "W", "Se", "Se", "W", "Se", "Se", "W", "Se", "Se", "W", "Se", "Se", "W", "Se", "Se", "W", "Se", "Se", "W", "Se", "Se", "W", "Se", "Se", "W", "Se", "I", "Pb", "F", "F", "Pb", "I", "I", "Pb", "F", "F", "Pb", "I", "I", "Pb", "F", "F", "Pb", "I", "I", "Pb", "F", "F", "Pb", "I", "I", "Pb", "F", "F", "Pb", "I", "I", "Pb", "F", "F", "Pb", "I", "I", "Pb", "F", "F", "Pb", "I", "I", "Pb", "F", "F", "Pb", "I"], "cell": [[11.859144, 0.0, 0.0], [-0.230195, 11.856911, 0.0], [0.0, 0.0, 26.931673]], "positions": [[4.290851, 9.749016, 7.0], [2.94759, 11.06645, 8.666989], [4.290851, 9.749016, 10.333978], [7.468635, 8.958555, 7.0], [6.125375, 10.27599, 8.666989], [7.468635, 8.958555, 10.333978], [10.64642, 8.168094, 7.0], [9.30316, 9.485529, 8.666989], [10.64642, 8.168094, 10.333978], [1.965061, 7.377634, 7.0], [0.6218, 8.695068, 8.666989], [1.965061, 7.377634, 10.333978], [5.142845, 6.587173, 7.0], [3.799585, 7.904607, 8.666989], [5.142845, 6.587173, 10.333978], [8.32063, 5.796712, 7.0], [6.97737, 7.114147, 8.666989], [8.32063, 5.796712, 10.333978], [11.498415, 5.006251, 7.0], [10.155155, 6.323686, 8.666989], [11.498415, 5.006251, 10.333978], [2.817055, 4.215791, 7.0], [1.473795, 5.533225, 8.666989], [2.817055, 4.215791, 10.333978], [5.99484, 3.42533, 7.0], [4.65158, 4.742764, 8.666989], [5.99484, 3.42533, 10.333978], [9.172625, 2.634869, 7.0], [7.829365, 3.952304, 8.666989], [9.172625, 2.634869, 10.333978], [0.491265, 1.844408, 7.0], [11.007149, 3.161843, 8.666989], [0.491265, 1.844408, 10.333978], [3.66905, 1.053948, 7.0], [2.32579, 2.371382, 8.666989], [3.66905, 1.053948, 10.333978], [6.846835, 0.263487, 7.0], [5.503575, 1.580921, 8.666989], [6.846835, 0.263487, 10.333978], [9.794425, 11.329937, 7.0], [8.68136, 0.790461, 8.666989], [9.794425, 11.329937, 10.333978], [1.113066, 10.539476, 7.0], [0.0, 0.0, 8.666989], [1.113066, 10.539476, 10.333978], [10.54288, 7.580569, 19.931673], [7.578094, 7.580569, 18.32274], [9.031712, 9.062683, 16.869826], [9.089261, 6.098456, 16.869826], [10.54288, 7.580569, 15.416912], [7.578094, 7.580569, 13.807978], [4.613307, 7.580569, 19.931673], [1.648521, 7.580569, 18.32274], [3.10214, 9.062683, 16.869826], [3.159689, 6.098456, 16.869826], [4.613307, 7.580569, 15.416912], [1.648521, 7.580569, 13.807978], [7.635642, 4.616342, 19.931673], [4.670856, 4.616342, 18.32274], [6.124475, 6.098456, 16.869826], [6.182023, 3.134228, 16.869826], [7.635642, 4.616342, 15.416912], [4.670856, 4.616342, 13.807978], [10.657977, 1.652114, 19.931673], [7.693191, 1.652114, 18.32274], [9.14681, 3.134228, 16.869826], [9.204358, 0.17, 16.869826], [10.657977, 1.652114, 15.416912], [7.693191, 1.652114, 13.807978], [1.70607, 4.616342, 19.931673], [10.600428, 4.616342, 18.32274], [0.194903, 6.098456, 16.869826], [0.252451, 3.134228, 16.869826], [1.70607, 4.616342, 15.416912], [10.600428, 4.616342, 13.807978], [4.728405, 1.652114, 19.931673], [1.763619, 1.652114, 18.32274], [3.217237, 3.134228, 16.869826], [3.274786, 0.17, 16.869826], [4.728405, 1.652114, 15.416912], [1.763619, 1.652114, 13.807978], [7.520545, 10.544797, 19.931673], [4.555759, 10.544797, 18.32274], [6.239572, 0.17, 16.869826], [6.066926, 9.062683, 16.869826], [7.520545, 10.544797, 15.416912], [4.555759, 10.544797, 13.807978], [1.590973, 10.544797, 19.931673], [10.485331, 10.544797, 18.32274], [0.31, 0.17, 16.869826], [0.137354, 9.062683, 16.869826], [1.590973, 10.544797, 15.416912], [10.485331, 10.544797, 13.807978]]}, "relaxed": {"symbols": ["Se", "W", "Se", "Se", "W", "Se", "Se", "W", "Se", "Se", "W", "Se", "Se", "W", "Se", "Se", "W", "Se", "Se", "W", "Se", "Se", "W", "Se", "Se", "W", "Se", "Se", "W", "Se", "Se", "W", "Se", "Se", "W", "Se", "Se", "W", "Se", "Se", "W", "Se", "Se", "W", "Se", "I", "Pb", "F", "F", "Pb", "I", "I", "Pb", "F", "F", "Pb", "I", "I", "Pb", "F", "F", "Pb", "I", "I", "Pb", "F", "F", "Pb", "I", "I", "Pb", "F", "F", "Pb", "I", "I", "Pb", "F", "F", "Pb", "I", "I", "Pb", "F", "F", "Pb", "I", "I", "Pb", "F", "F", "Pb", "I"], "cell": [[11.859144, 0.0, 0.0], [-0.230195, 11.856911, 0.0], [0.0, 0.0, 27.132365]], "positions": [[4.289175, 9.751527, 7.002042], [2.942113, 11.0718, 8.682531], [4.289506, 9.738973, 10.339941], [7.470657, 8.954389, 7.009743], [6.119598, 10.279995, 8.674371], [7.466867, 8.964667, 10.353357], [10.645105, 8.166838, 7.010645], [9.299533, 9.488205, 8.683176], [10.646427, 8.164937, 10.362425], [1.962647, 7.379863, 7.0], [0.615088, 8.700579, 8.681409], [1.971284, 7.372955, 10.333096], [5.149974, 6.580417, 7.009154], [3.798178, 7.905575, 8.667989], [5.14222, 6.591791, 10.360317], [8.320307, 5.794938, 7.012692], [6.973807, 7.116917, 8.687406], [8.323007, 5.791066, 10.360482], [11.49708, 5.006979, 7.002887], [10.150414, 6.327803, 8.68239], [11.509138, 5.007337, 10.342191], [2.825188, 4.210194, 7.00918], [1.473204, 5.535221, 8.668596], [2.813432, 4.216986, 10.35856], [5.996487, 3.425622, 7.013683], [4.64958, 4.747268, 8.689098], [6.000621, 3.4219, 10.359005], [9.174336, 2.6331, 7.006228], [7.829049, 3.953348, 8.683516], [9.180045, 2.632981, 10.35373], [0.496242, 1.840974, 7.008498], [11.005182, 3.166094, 8.675386], [0.486414, 1.844754, 10.352764], [3.670192, 1.055376, 7.012218], [2.322838, 2.37474, 8.685716], [3.673381, 1.053336, 10.360573], [6.846065, 0.264378, 7.005539], [5.500528, 1.584647, 8.683446], [6.845514, 0.256665, 10.35257], [9.796221, 11.326941, 7.008527], [8.675297, 0.794601, 8.678202], [9.790454, 11.333056, 10.348982], [1.11387, 10.539251, 7.010917], [-0.003513, 0.002887, 8.682866], [1.114769, 10.538224, 10.363335], [10.54237, 7.580546, 20.132162], [7.57926, 7.580378, 18.530101], [9.032146, 9.061758, 17.078075], [9.088962, 6.097387, 17.091333], [10.541744, 7.582302, 15.63968], [7.575126, 7.572358, 14.035841], [4.612698, 7.580431, 20.131989], [1.649091, 7.580944, 18.528923], [3.104065, 9.062211, 17.078626], [3.161348, 6.096259, 17.088798], [4.615707, 7.577649, 15.639632], [1.64038, 7.58531, 14.064364], [7.635062, 4.616399, 20.132365], [4.672564, 4.61575, 18.530293], [6.123229, 6.09949, 17.07788], [6.182797, 3.133759, 17.091586], [7.635234, 4.617164, 15.635852], [4.669191, 4.619413, 14.02898], [10.657723, 1.651766, 20.132077], [7.693134, 1.653087, 18.529524], [9.148729, 3.131438, 17.078909], [9.204648, 0.169468, 17.088183], [10.655968, 1.654035, 15.638609], [7.694033, 1.653957, 14.030056], [1.705549, 4.616236, 20.131984], [10.600692, 4.617058, 18.529322], [0.195645, 6.096577, 17.078577], [0.253111, 3.132486, 17.088267], [1.708167, 4.614301, 15.639495], [10.587443, 4.609255, 14.044665], [4.727646, 1.651982, 20.13231], [1.764717, 1.652196, 18.530116], [3.216878, 3.135708, 17.07775], [3.275658, 0.170297, 17.091334], [4.72704, 1.652228, 15.636481], [1.773261, 1.653382, 14.038289], [7.520138, 10.544364, 20.132064], [4.556097, 10.545418, 18.529206], [6.24246, 0.168803, 17.078968], [6.068269, 9.061262, 17.088378], [7.518905, 10.545844, 15.638723], [4.561614, 10.558498, 14.049637], [1.590337, 10.54465, 20.132151], [10.485916, 10.545243, 18.530038], [0.311357, 0.16955, 17.078205], [0.137367, 9.062443, 17.091994], [1.58894, 10.545864, 15.640359], [10.493644, 10.534781, 14.045332]]}}, "run_times": ["r²SCAN+rVV10 relaxation of a free sheet in VASP, on 10×10 k-points (3 atoms): 314 s on 16 vCPUs (Intel Xeon).", "r²SCAN and HSE06 bands of a free sheet in VASP, on 18×18 k-points (3 atoms): 209 s on 16 vCPUs (Intel Xeon).", "r²SCAN bands of a free sheet with spin–orbit coupling in VASP, on 36×36 k-points (3 atoms): 575 s on 16 vCPUs (AMD EPYC).", "r²SCAN+rVV10 relaxation of a free sheet in VASP, on 8×8 k-points (6 atoms): 1,431 s on 16 vCPUs (AMD EPYC).", "r²SCAN and HSE06 bands of a free sheet in VASP, on 12×12 k-points (6 atoms): 859 s on 16 vCPUs (AMD EPYC).", "r²SCAN bands of a free sheet with spin–orbit coupling in VASP, on 24×24 k-points (6 atoms): 965 s on 16 vCPUs (AMD EPYC).", "r²SCAN+rVV10 search for the stack's spacing in VASP, on 2×2 k-points (93 atoms): 2,667 s on 60 vCPUs (AMD EPYC).", "r²SCAN+rVV10 relaxation of the stack in VASP, on 2×2 k-points (93 atoms): 1,808 s on 60 vCPUs (AMD EPYC).", "r²SCAN+rVV10 energy and dipole of the stack in VASP, on 2×2 k-points (93 atoms): 639 s on 60 vCPUs (Intel Xeon).", "r²SCAN+rVV10 energy and dipole of the stack's lower sheet in VASP, on 2×2 k-points (45 atoms): 520 s on 60 vCPUs (AMD EPYC).", "r²SCAN+rVV10 energy and dipole of the stack's upper sheet in VASP, on 2×2 k-points (48 atoms): 504 s on 60 vCPUs (AMD EPYC)."]}